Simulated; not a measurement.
{"formula": "RbFeOsO6", "space_group": "P312", "property": "band gap", "method": {"name": "HSE06, without phonons or spin–orbit coupling, but for the values that name the coupling", "program": "dft", "known_error": "In our tests on 44 magnetic insulators of 3d metals, HSE06 missed the measured gap, mostly an edge of absorption, by 0.7 eV on average, and was usually too wide."}, "notes": ["Whether the gap is direct is judged in the zone of the magnetic cell, which is twice as large as the crystal's primitive cell and folds its bands.", "That is with the moments along c, and is only an estimate, since a magnet's band edges may be other states in the two methods.", "The remaining notes are on the crystal's structure and ground state.", "r²SCAN+U can choose the wrong magnetic order, or give one to a crystal that really has none."], "structure": {"cell": {"a": 5.229, "c": 6.152}, "sites": [["Rb", "1a", 0, 0, 0], ["Fe", "1d", "1/3", "2/3", 0.5], ["Os", "1f", "2/3", "1/3", 0.5], ["O", "6l", 0.412, 0.022, 0.6752]], "relaxed_in": "r²SCAN+U (U = 2.5 eV on Fe)", "starting_structure": "a calculated one from the Alexandria database"}, "values": {"band_gap_eV": 1.68, "gap_type": "indirect", "least_direct_gap_eV": 1.74, "band_gap_with_spin_orbit_eV": 1.64, "sizes_of_the_largest_moments_within_atomic_spheres_μB": {"Fe": 3.98}}, "ground_state": {"method": "r²SCAN+U", "program": "dft", "energy_above_hull_meV_per_atom": 115, "band_gap_eV": 0.76, "band_gap_with_spin_orbit_eV": 0.72, "magnetic_order": "antiferromagnetic"}, "notes_on_the_results": {"notes": ["The gap with spin–orbit coupling is HSE06's, less the 0.04 eV that the coupling takes from the gap in r²SCAN+U on this structure."]}, "run_times": {"this_property": ["HSE06 single point with band energies (18 atoms, 24 k-points, bands at 5 k-points, spin-polarised): 58 s on 16 vCPUs (Intel Xeon)."]}}